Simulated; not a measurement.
{"formula": "HgF2", "space_group": "Fm-3m", "property": "spin–orbit splittings at the band edges", "method": {"name": "r²SCAN with spin–orbit coupling", "program": "dft", "known_error": "In our tests on 11 semiconductors with no atom heavier than tellurium, r²SCAN's split-off energies were typically 5% under the measured ones (in Carrier and Wei, arXiv:cond-mat/0403409), while its gaps are usually too narrow, and its spin splittings have had only one test against measurement (Sakano et al., arXiv:1205.3005)."}, "notes": ["The bands, and so the gap, were made self-consistent with spin–orbit coupling, with no atom moved.", "The crystal has an inversion, which with time reversal keeps every level twofold, so no band's spins are split.", "The remaining notes are on the crystal's structure and ground state.", "The gap of a halide in r²SCAN is typically 25 to 35% too narrow, by our tests.", "With spin–orbit coupling a gap in r²SCAN is usually too narrow, so it needn't be nearer the real one than the gap without."], "values": {"r²SCAN_gap_without_the_coupling_eV": 1.5, "r²SCAN_gap_with_the_coupling_eV": 1.07, "valence_top_at": "Γ", "conduction_bottom_at": "Γ", "valence_split_off_energy_eV": 0.48, "valence_spin_splitting_meV": 0, "valence_spin_splitting_coefficient_α_eV_Å": 0, "conduction_spin_splitting_meV": 0, "conduction_spin_splitting_coefficient_α_eV_Å": 0}, "structure": {"cell": {"a": 5.547}, "sites": [["Hg", "4a", 0, 0, 0], ["F", "8c", 0.25, 0.25, 0.25]], "relaxed_in": "r²SCAN", "starting_structure": "a measured one from the Crystallography Open Database"}, "ground_state": {"method": "r²SCAN", "program": "dft", "energy_above_hull_meV_per_atom": 0, "magnetic_order": "none"}, "notes_on_the_results": {"notes": ["Without the coupling, the valence edge at Γ is a threefold level. With it, the edge there is twofold, counting spins, and a fourfold level lies 478 meV lower, which is the split-off energy. The coupling has the reverse of its sign in p orbitals, so papers often give this energy a minus sign.", "Without the coupling, the conduction edge isn't a threefold level that lies clear of the other bands, so it gets no split-off energy."]}, "run_times": {"this_property": ["r²SCAN+SOC single point with band energies (3 atoms, 6×6×6 k-mesh, with a search for the band edges over many further k-points): 5 s on 4 vCPUs (AMD EPYC)."]}}